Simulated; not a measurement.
{"formula": "Si(CN2)2", "space_group": "Pn-3m", "property": "point defect", "of": {"defect": "Ti on Si's site"}, "method": {"name": "r²SCAN supercell at one k-point, searched from several starting structures in PBEsol, corrected for its size, and set against HSE06's band edges", "program": "VASP 6.6.1, with our DFT code for the band edges and the permittivity, and pydefect 0.10.1 for the correction", "known_error": "This sort of defect wasn't checked systematically, but donors' levels deeper than 0.1 eV were 0.4 eV from measured ones on average, and anion vacancies' 0.6 eV; formation energies were 0.5 eV off for Schottky and Frenkel pairs, nearly all in halides, and a like calculation of neutral oxygen vacancies was 0.8 eV off."}, "notes": ["Charges from +2 to −2 were calculated, in a supercell of 56 atoms whose images lie 11.5 Å apart. There, at one mean-value k-point, away from Γ, VASP relaxed eight defect structures with PBEsol, and then, with r²SCAN, the best at each charge that the defect held. A relaxation stops, often at its first step in the second functional, once it is predicted to gain under 4 meV more in the first or 8 meV in the second, and that gain is counted. One that runs out of steps may have up to 50 meV left. The size correction (after Kumagai and Oba) uses a static permittivity of 4.5.", "An electron that might trap itself beside it wasn't sought.", "The remaining notes are on the crystal's structure and ground state.", "The gap in r²SCAN is typically 20 to 30% too narrow, by our tests."], "caution": "Some of these results are doubtful; see the notes after them.", "values": {"stable_charges": null, "transition_levels": null, "formation_energy_with_fermi_level_at_valence_band_top_eV": null, "formation_energy_with_fermi_level_in_mid_gap_eV": null}, "structure": {"origin_choice": 2, "cell": {"a": 6.641}, "sites": [["Si", "2a", 0.25, 0.25, 0.25], ["C", "4b", 0, 0, 0], ["N", "8e", 0.1043, 0.1043, 0.1043]], "relaxed_in": "r²SCAN", "starting_structure": "a calculated one from the Materials Project"}, "ground_state": {"method": "r²SCAN", "program": "our DFT code", "energy_above_hull_meV_per_atom": 222, "magnetic_order": "none"}, "notes_on_the_results": {"notes": ["The perfect crystal gains by a distortion that a defect or a carrier set off in another calculation, so it is probably unstable at 0 K, and these numbers are for the undistorted form.", "The band edges are HSE06's, by our DFT code, 5.6 eV apart. Aligned by the mean electrostatic potential, HSE06's valence-band top lies 0.55 eV below r²SCAN's, and its conduction-band bottom 0.19 eV above r²SCAN's, whose gap is 4.82 eV with the supercell's settings. Unless it is said below, a deep level stays put while those edges move, so its depth changes by that edge's shift.", "The defect's levels aren't settled, since at a charge of +2, 0 and −2 the whole cell rearranged. Started from the same rearrangement, the perfect supercell gains nothing that matters in PBEsol, so the rearrangement is the defect's own, and reaches too far for this cell.", "These further numbers aren't settled. States at a charge of 0 and −2 aren't counted, since the whole cell rearranged. If they are counted, then by r²SCAN's own states, at 0 and −2, (0/−2) lies 0.64 eV below the conduction-band bottom. The formation energy in mid-gap is then 0.05 eV, under the conditions of growth that favour the defect most."]}, "run_times": {"this_property": ["Our DFT code, r²SCAN single point (14 atoms, 32 k-points): 8 s on 4 vCPUs (Intel Xeon Platinum 8375C).", "Our DFT code, HSE06 single point with band energies (14 atoms, 3×3×3 k-mesh, bands at 5 k-points): 19 s on 16 vCPUs (AMD EPYC).", "Our DFT code, r²SCAN single point with band energies (14 atoms, 54 k-points, bands at 4 k-points): 4 s on 4 vCPUs (Intel Xeon 6975P-C).", "Our DFT code, r²SCAN DFPT Γ-point phonons, permittivity and Born charges with their ground state (14 atoms, 32 k-points, further k-points of its own for the field's response): 32 s on 4 vCPUs (Intel Xeon 6975P-C).", "pydefect, finite-size charge corrections, 8 runs: 1 to 2 s each on 4 vCPUs (AMD EPYC), summing to 13 s.", "Its runs, timed or not, include those on the perfect crystal, and any on an element, but not those behind its hull of competing phases."]}}